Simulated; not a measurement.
{"formula": "GaAlTe3", "space_group": "Cc", "property": "point defect", "of": {"defect": "Fe on Ga's site"}, "method": {"name": "r²SCAN+rVV10 supercell at one k-point, searched from several starting structures in PBEsol, corrected for its size, and set against HSE06's band edges", "program": "VASP 6.6.1, with our DFT code for the band edges and the permittivity, and pydefect 0.10.1 for the correction", "known_error": "Twenty-nine levels of Ti to Cu, nearly all in tetrahedral semiconductors, were 0.2 eV from measured ones on average, but both in gaps of over 3.5 eV were 0.8 too high; formation energies were 0.5 eV off for Schottky and Frenkel pairs, nearly all in halides, and a like calculation of neutral oxygen vacancies was 0.8 eV off."}, "notes": ["Charges from +1 to −3 were calculated, in a supercell of 50 atoms whose images lie 11.7 Å apart. There, at one mean-value k-point, away from Γ, VASP relaxed 30 defect structures with PBEsol, and then, with r²SCAN+rVV10, the best at each charge that the defect held. A relaxation stops, often at its first step in the second functional, once it is predicted to gain under 4 meV more in the first or 8 meV in the second, and that gain is counted. One that runs out of steps may have up to 50 meV left. The size correction (after Kumagai and Oba) uses a static permittivity of 10.7 to 13.4 by axis.", "Where Fe has a partly filled d or f shell, its levels are less sure, since r²SCAN misplaces such a shell.", "Only the nearest neighbours are listed, so longer bonds may be left out.", "The remaining notes are on the crystal's structure and ground state.", "Without spin–orbit coupling, a narrow gap in r²SCAN+rVV10 of a compound of Sb, Te, Hg or Tl can be too wide as well as too narrow.", "With spin–orbit coupling a gap in r²SCAN+rVV10 is usually too narrow, so it needn't be nearer the real one than the gap without."], "caution": "Some of these results are doubtful; see the notes after them.", "values": {"host_band_gap_eV": 1.4, "stable_charges": [0, -1], "transition_levels": [{"charges": "0/-1", "above_valence_band_eV": 0.58, "below_conduction_band_eV": 0.83}], "formation_energy_with_fermi_level_at_valence_band_top_eV": {"0": 0.52, "-1": 1.09, "-2": 2.8}, "formation_energy_with_fermi_level_in_mid_gap_eV": 0.39, "growth_for_these_energies": {"favours_the_defect": "most", "chemical_potentials_from_elements_at_0_K_eV": {"Fe": -0.1, "Ga": -0.8}, "in_equilibrium_with": ["solid Ga₂Te₃ from the Materials Project", "solid FeTe₂ from the Materials Project", "solid FeTe from the Materials Project"]}, "unpaired_electrons": {"0": 5, "-1": 4}, "capture_of_a_carrier": {"charge_before": 0, "captures": "electron", "zero_phonon_line_eV": 0.83, "relaxation_energy_eV": 0.14, "mean_phonon_energy_meV": 25, "huang_rhys_factor": 5.5, "classical_barrier_to_nonradiative_capture_eV": 0.85, "emission_peak_if_radiative_eV": 0.69, "emission_width_at_300_K_eV": 0.21}}, "structure": {"cell": {"a": 7.243, "b": 12.686, "c": 7.218, "beta": 108.55}, "sites": [["Ga", "4a", 0, 0.2505, 0], ["Al", "4a", 0.0284, 0.0866, 0.5042], ["Te", "4a", 0.3623, 0.4225, 0.6183], ["Te", "4a", 0.3894, 0.2375, 0.1119], ["Te", "4a", 0.3994, 0.083, 0.6456]], "relaxed_in": "r²SCAN+rVV10", "starting_structure": "a calculated one, made by putting other elements into a structure from the Materials Project or the Crystallography Open Database and relaxing it with the learned potential PET-OMat"}, "ground_state": {"method": "r²SCAN+rVV10", "program": "our DFT code", "energy_above_hull_meV_per_atom": 2, "magnetic_order": "none"}, "notes_on_the_results": {"notes": ["Aligned by the mean electrostatic potential, HSE06's valence-band top lies 0.23 eV below r²SCAN+rVV10's, and its conduction-band bottom 0.19 eV above r²SCAN+rVV10's, whose gap is 0.98 eV with the supercell's settings. These values leave out spin–orbit coupling, which narrows the ground state's gap by 0.15 eV. Unless it is said below, a deep level stays put while those edges move, so its depth changes by that edge's shift.", "At a charge of −1, with four unpaired electrons and 92% of the atoms' spin on one Fe, it has 4 Te at 2.56 to 2.64 Å, where Ga had 4 Te at 2.57 to 2.68 Å. At a charge of 0, with five unpaired electrons and 83% of the atoms' spin on one Fe, it has 4 Te at 2.52 to 2.63 Å, where Ga had 4 Te at 2.57 to 2.68 Å.", "These energies put the crystal 2 meV per atom above its competing phases of other formulas, which is within the functional's error, so it is taken as level with them, which narrows the chemical potentials' range or fixes them.", "At a charge of 0 the defect can capture an electron from the conduction-band bottom, which frees 0.83 eV. The atoms then move, by 2.4 amu^½ Å in mass-weighted distance, and give 0.14 eV to phonons, so the emission peaks at 0.69 eV. Of that relaxation, 0.05 eV is the correction for the cell's size, mostly for the ions' polarisation beyond it. The motion and its forces are only those within the cell. By the forces that set off that motion, the phonons' mean energy is 25 meV, and so the Huang–Rhys factor is 5.5. That makes the band 0.14 eV wide at half its height in the cold, and 0.21 eV at 300 K. The two states' parabolas cross 0.85 eV up, which is the classical barrier to capture without light. Any error in HSE06's gap passes into these energies. Stiff modes rule the phonons' mean energy, so the Huang–Rhys factor is a lower bound. This isn't the light of a transition within Fe's own d or f shells, which wasn't calculated. In our tests in GaN, this method's emission peaks were 0.15 to 0.9 eV too low.", "With the Fermi level at the valence-band top, the formation energy is 5.19 eV at a charge of −3. By these runs that charge is never stable, and in a larger cell the defect may not keep it.", "With the Fermi level less than 0.31 eV below the conduction-band bottom its energy is below zero, so it would form until it had pushed the Fermi level back."]}, "run_times": {"this_property": ["Our DFT code, r²SCAN single point, 2 runs (10 atoms): 13 s (36 k-points) and 28 s (5×5×5 k-mesh) on 4 vCPUs.", "Our DFT code, r²SCAN single point with band energies (10 atoms, 36 k-points, bands at 79 k-points): 13 s on 16 vCPUs (AMD EPYC).", "Our DFT code, r²SCAN single point with band energies, 3 runs (10 atoms, 36 k-points): from 18 s (bands at 10 k-points) to 29 s (bands at 45 k-points) on 4 vCPUs (AMD EPYC), summing to 69 s.", "Our DFT code, HSE06 single point with band energies (10 atoms, 60 k-points, bands at 4 k-points): 3.8 min on 16 vCPUs (Intel Xeon).", "Our DFT code, r²SCAN single point with band energies (10 atoms, 4×4×4 k-mesh, bands at 4 k-points): 19 s on 4 vCPUs (Intel Xeon).", "Our DFT code, r²SCAN DFPT Γ-point phonons, permittivity and Born charges with their ground state (10 atoms, 80 k-points, 7×7×7 k-mesh for the density and further k-points of its own for the field's response): 6.0 min on 16 vCPUs (Intel Xeon).", "pydefect, finite-size charge corrections, 31 runs: 2 to 4 s each on 4 vCPUs, summing to 64 s.", "Its runs, timed or not, include those on the perfect crystal, and any on an element, but not those behind its hull of competing phases."]}}